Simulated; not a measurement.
{"formula": "Y3IrSn3", "space_group": "C2/m", "property": "electric field gradients and quadrupole couplings", "method": {"name": "r²SCAN", "program": "dft", "known_error": "These runs use's own PAW data, which differ from the ground state's."}, "notes": ["The gradients are for atoms at rest. Vzz is the tensor's principal value of largest size. A coupling is the size of eQVzz/h, for the isotope's tabulated quadrupole moment Q (Stone, IAEA, INDC(NDS)-0833, 2021). A site's number counts its element's sites in the structure's order.", "Spin–orbit coupling is left out, which can move the gradients at and beside Ir and Sn. In our tests it moved some heavy elements' by next to nothing, and Bi's in Bi₂Se₃ by over half."], "values": {"sites": {"Y1": {"Vzz_1e21_V_per_m2": -5.68, "asymmetry": 0.36}, "Y2": {"Vzz_1e21_V_per_m2": 2.1, "asymmetry": 0.39}, "Y3": {"Vzz_1e21_V_per_m2": 2.76, "asymmetry": 0.49}, "Ir": {"Vzz_1e21_V_per_m2": 16.3, "asymmetry": 0.66, "Vzz_axis": "towards a neighbouring Sn", "isotope": "191Ir", "quadrupole_coupling_size_MHz": 322, "highest_NQR_line_MHz": 172}, "Sn1": {"Vzz_1e21_V_per_m2": 17.7, "asymmetry": 0.42}, "Sn2": {"Vzz_1e21_V_per_m2": -12.8, "asymmetry": 0.36}, "Sn3": {"Vzz_1e21_V_per_m2": 14.6, "asymmetry": 0.13}}}, "structure": {"cell": {"a": 11.084, "b": 4.475, "c": 14.956, "beta": 109.23}, "sites": [["Y", "4i", 0.02, 0, 0.3802], ["Y", "4i", 0.0994, 0, 0.9226], ["Y", "4i", 0.2368, 0, 0.2423], ["Ir", "4i", 0.2554, 0, 0.618], ["Sn", "4i", 0.3514, 0, 0.4664], ["Sn", "4i", 0.3739, 0, 0.9235], ["Sn", "4i", 0.4793, 0, 0.766]], "relaxed_in": "r²SCAN", "starting_structure": "a calculated one from the Alexandria database"}, "ground_state": {"method": "r²SCAN", "program": "dft", "energy_above_hull_meV_per_atom": 20, "magnetic_order": "none"}, "notes_on_the_results": {"notes": ["By Löwdin's projections in the DFT code, Ir's d orbitals hold 8.18 electrons, and dxy + dx²−y² − (dxz + dyz)/2 − dz² is −0.02, with z along the axis of Vzz. These counts move charge from anions to cations, so they compare only between sites with like neighbours, and to about 0.03 electron. A positive imbalance makes Vzz more positive, but uneven p orbitals, which aren't counted, often outweigh it.", "The gradient at Ir is less sure than the known error says.", "At Y1, Y2, Y3, Sn1, Sn2 and Sn3, a coarser mesh of k-points may change the gradient by up to a quarter, or by 0.04 × 10²¹ V/m² where it is small."]}, "run_times": {"this_property": ["r²SCAN single point with electric field gradients (14 atoms, 576 k-points): 63 s on 16 vCPUs (Intel Xeon).", "r²SCAN single point with electric field gradients on a coarser k-mesh as a check (14 atoms, 288 k-points): 3.4 min on 4 vCPUs (Intel Xeon).", "r²SCAN single point (14 atoms, 288 k-points): 26 s on 16 vCPUs (AMD EPYC).", "Together these used 37 vCPU-minutes."]}}